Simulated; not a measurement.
{"formula": "Sc6In5Ga", "space_group": "Cmmm", "property": "Bader charges", "method": {"name": "r²SCAN, with Bader's analysis of the density", "program": "our DFT code", "known_error": "In our tests on over 100 crystals, our DFT code's and VASP's mean charges of an element differed by 0.01 e in the median, and by about 0.3 e at most, in perchlorates, where our DFT code's match a calculation with all the electrons."}, "notes": ["Sites are numbered by element in the order of the structure's list, and are given only where an element's atoms differ by 0.05 e or more.", "A Bader charge is not an oxidation state: in a salt it's usually smaller, and in an alloy it also counts how the atoms share the space.", "Our own script averages the atoms' charges, and gives any maximum of the density on a bond between two like atoms of a non-metal or metalloid to those atoms.", "Electrons between the atoms, as in an electride, count as an atom's unless the density has a maximum there.", "The remaining notes are on the crystal's structure and ground state.", "r²SCAN can give a metal moments that are too large, or that the real one lacks, and can choose the wrong order."], "structure": {"cell": {"a": 4.488, "b": 13.485, "c": 8.601}, "sites": [["Sc", "4k", 0, 0, 0.2589], ["Sc", "8n", 0, 0.3356, 0.2544], ["In", "2b", 0.5, 0, 0], ["In", "4i", 0, 0.1665, 0], ["In", "4j", 0, 0.1663, 0.5], ["Ga", "2c", 0.5, 0, 0.5]], "relaxed_in": "r²SCAN", "starting_structure": "a calculated one from the Alexandria database"}, "values": {"mean_charges_e": {"Sc": 1.27, "In": -1.26, "Ga": -1.33}, "charges_of_unlike_sites_e": {"In1": -1.25, "In2": -1.21, "In3": -1.3}, "mean_basin_volumes_Å3": {"Sc": 13.6, "In": 30.3, "Ga": 27.2}}, "ground_state": {"method": "r²SCAN", "program": "our DFT code", "energy_above_hull_meV_per_atom": 22, "magnetic_order": "antiferromagnetic"}, "run_times": {"this_property": ["Our DFT code, r²SCAN single point with Bader charges (12 atoms, 400 k-points, spin-polarised): 79 s on 16 vCPUs (AMD EPYC)."]}}